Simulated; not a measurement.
{"formula": "La3Au9Sn2", "space_group": "Immm", "property": "plasma frequency and Fermi velocity", "method": {"name": "r²SCAN", "program": "The DFT code and BoltzTraP2 26.3.1", "known_error": "In our tests on 28 metals, its plasma frequencies missed the measured ones by 13% in the median and were mostly too high, most of all in the magnets Fe and FeSn, at 1.7 and 2.6 times the measured."}, "notes": ["BoltzTraP2 interpolated the bands from 818 irreducible k-points. The sums over the Fermi surface are at 300 K, without spin–orbit coupling. The plasma frequency is Drude's, unscreened. All electrons are taken to have one mean free path λ, which isn't calculated. Correlations that make electrons heavier are left out."], "values": {"plasma_frequency_eV": 3.46, "rms_fermi_velocity_1e5_m_per_s": 4.85, "resistivity_times_mean_free_path_1e-16_ohm_m2": 21.2, "lowest_plasma_frequency_eV": 2.86, "highest_plasma_frequency_eV": 4.19, "resistivity_times_mean_free_path_along_best_axis_1e-16_ohm_m2": 15.0, "resistivity_times_mean_free_path_along_worst_axis_1e-16_ohm_m2": 30.1}, "structure": {"cell": {"a": 4.563, "b": 10.177, "c": 13.619}, "sites": [["La", "2a", 0, 0, 0], ["La", "4i", 0, 0, 0.2945], ["Au", "2d", 0.5, 0, 0.5], ["Au", "8l", 0, 0.2878, 0.1389], ["Au", "8l", 0, 0.3672, 0.3415], ["Sn", "4h", 0, 0.1955, 0.5]], "relaxed_in": "r²SCAN", "starting_structure": "a calculated one from the Alexandria database"}, "ground_state": {"method": "r²SCAN", "program": "dft", "energy_above_hull_meV_per_atom": 60, "magnetic_order": "none"}, "notes_on_the_results": {"notes": ["The plasma frequency is 4.19 eV along a, 3.18 along b and 2.86 along c, with a root mean square of 3.46. On their own k-mesh, these sums have 0.44 states per eV and atom at the Fermi level.", "The resistivity times λ is 15.0 × 10⁻¹⁶ Ω m² along a, 23.9 along b and 30.1 along c, with a harmonic mean of 21.2."]}, "run_times": {"this_property": ["r²SCAN single point with band energies, 8 runs (14 atoms, 135 k-points): from 16 s (bands at 54 k-points) to 64 s (bands at 320 k-points) on 16 vCPUs (Intel Xeon), summing to 5.8 min.", "BoltzTraP2, band interpolation and Boltzmann transport, 4 runs (14 atoms, 9 bands): from 3 s (120 irreducible k-points) to 7 s (818 irreducible k-points) on 4 vCPUs (Intel Xeon), summing to 20 s.", "Together these used 94 vCPU-minutes."]}}